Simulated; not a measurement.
{"material": "Pd₂Si on AlGaSb₂(001)", "family": "semiconductors under one contact", "design": {"semiconductor": "AlGaSb2", "face": "(001)", "contact": "Pd2Si"}, "name": "Pd₂Si on AlGaSb₂(001)", "semiconductor": "AlGaSb2", "semiconductor_face": "(001)", "contact": "Pd2Si", "contact_structure": "Fe₂P type", "contact_space_group": "P-62m", "spin": "none, so any magnetic order is left out", "terminating_element": null, "segregated_element": null, "method": "Periodic cells of alternating semiconductor and contact, each with two interfaces and its own orientation of the contact, which takes the strain. The learned potential PET-MAD chose each cell's endings and arrangement. Our DFT code then relaxed all but the semiconductor's middle in r²SCAN (PAW, 480 eV). A barrier joins r²SCAN's Fermi level to the bulk's HSE06 band edges through the electrostatic potential in that middle, with spin–orbit coupling in the valence edge. It and the interface energy are means of the cell's two interfaces. The interface energy is against the bulk semiconductor and the strained contact, whose strain energy is the learned potential's, at the chemical potentials given, which are in the middle of any range that is left free, and against the pure element for any added atoms. That with no reservoir has each cell at the potentials that favour it least, of those that the two crystals allow with the difference between the two mixed elements held as given. A relaxation has settled once its forces are under 0.12 eV/Å and the next step promises under 0.03 eV, or once they are under 0.35 eV/Å and two steps have gained under 0.03 eV.", "check_against_measurements": {"summary": "The calculated electron barriers were compared with 84 published values, for cleanly laid metals and a few silicides on 16 semiconductors, and their difference between two semiconductors under one contact was 0.42 eV off (root mean square), or 0.38 eV without two partly finished cases. Diamond, SiC, GaN and ZnO were then set aside, as their barriers had been 0.6 to 1.2 eV off in separate checks of changing the contact, and on the other eleven it was 0.30 eV off, against 0.58 eV for predicting none, with barriers that were 0.16 eV too low on average, and nearly 0.4 eV on ZnS, ZnTe and CdTe. The difference between two contacts on one III–V crystal was worse than predicting none, and so was that between two nitrides or other such compounds on Si or Ge. On Ge, counting a later comparison, six of the seven contacts that were calculated under 0.35 eV measure 0.49 to 0.60. The ordered alloys, InAs, GaSb, AlSb, AlP, BP, BAs, BeTe, CdSe, the polar faces of CdS, compound contacts on any of these but Si and Ge, hole barriers, interface energies and the effect of changing the face are unchecked.", "properties": {"electron barrier": {"bar": "missed, with an error in a change of 0.42 eV, against a bar of 0.40 and 1.50 for predicting no change, once two partly finished cases are counted", "least_change_taken_as_resolved": "0.45 eV"}}, "failed": {"a barrier's change between two contacts on one III–V crystal": "an error in a change of 0.22 eV, against a bar of 0.40 and 0.17 for predicting no change", "a barrier's change between two nitrides or other such compounds on Si or Ge": "an error in a change of 0.36 eV, against a bar of 0.40 and 0.26 for predicting no change"}}, "notes": ["every interface is clean and at 0 K; the search lets the outer 3 to 4 Å of each crystal mix, which for a reactive metal can take up most or all of the contact, as that may be only 11 Å thick", "the search is short and can miss the lowest arrangement, and the barriers have no image lowering or band bending", "the k-mesh is shifted to leave out the zone's centre, so states at a band's very edge aren't sampled; a negative barrier means that the Fermi level lies in the band, and its size is rough", "VASP supplied the band edges' small steps from the k-mesh to the true extrema, and the spin–orbit shift", "the two mixed elements' chemical potentials differ as the energies of formation of AlSb and GaSb do, or as nearly as the contact allows", "AlGaSb₂ is an ordered crystal, which stands for the alloy with equal parts", "a parent compound's calculated gap is 0.2 to 0.4 eV too narrow, so this crystal's is probably narrower than the real alloy's"], "caution": "Some of these results are doubtful; see the notes after them.", "electron_barrier_eV": 0.41, "hole_barrier_eV": 0.44, "hse06_band_gap_eV": 0.85, "interface_energy_J_per_m2": 0.51, "interface_energy_with_no_reservoir_J_per_m2": 1.06, "values_are": "means over the cells", "cells_without_a_result": 0, "barrier_standard_error_eV": 0.08, "barrier_standard_error_is": "from the 0.14 eV by which such a contact's cells usually scatter", "chemical_potentials_against_the_elements_eV": {"Al": -0.3, "Ga": -0.23, "Sb": -0.23, "Pd": -0.52, "Si": -1.04}, "cells": [{"contact_face": "(10-10)", "contact_strains_percent": [3.2, -2.5], "area_angstrom2": 114.0, "formula": "Al31Ga25Pd80Sb49Si34", "electron_barrier_eV": 0.38, "hole_barrier_eV": 0.47, "interface_energy_J_per_m2": 0.52, "rough_electron_barriers_at_the_semiconductors_upper_and_lower_faces_from_the_field_in_its_middle_eV": [0.32, 0.44], "k_mesh": [4, 2, 1], "largest_force_eV_per_angstrom": 0.054, "relaxation_settled": true, "thickest_mixed_layer_angstrom": 1.4, "contact_atoms": 114, "contact_atoms_over_3.6_angstrom_from_the_semiconductors": 70, "structure_from_the_learned_potential": {"lattice_angstrom": [[4.358, 8.716, 0.0], [-8.716, 8.716, 0.0], [2.738, 2.689, 40.03]], "species": ["Pd", "Pd", "Pd", "Pd", "Pd", "Pd", "Si", "Pd", "Pd", "Si", "Pd", "Si", "Si", "Si", "Pd", "Pd", "Pd", "Pd", "Pd", "Pd", "Al", "Pd", "Pd", "Al", "Al", "Al", "Al", "Al", "Pd", "Al", "Sb", "Pd", "Pd", "Sb", "Sb", "Sb", "Sb", "Sb", "Sb", "Ga", "Ga", "Ga", "Ga", "Ga", "Ga", "Sb", "Sb", "Sb", "Sb", "Sb", "Sb", "Al", "Al", "Al", "Al", "Al", "Al", "Sb", "Sb", "Sb", "Sb", "Sb", "Sb", "Ga", "Ga", "Ga", "Ga", "Ga", "Ga", "Sb", "Sb", "Sb", "Sb", "Sb", "Sb", "Al", "Al", "Al", "Al", "Al", "Al", "Sb", "Sb", "Sb", "Sb", "Sb", "Sb", "Ga", "Ga", "Ga", "Ga", "Ga", "Ga", "Sb", "Sb", "Sb", "Sb", "Sb", "Sb", "Al", "Al", "Al", "Al", "Al", "Al", "Sb", "Sb", "Sb", "Sb", "Sb", "Sb", "Ga", "Ga", "Ga", "Ga", "Ga", "Ga", "Sb", "Sb", "Sb", "Sb", "Sb", "Sb", "Al", "Al", "Al", "Al", "Al", "Ga", "Pd", "Pd", "Pd", "Pd", "Pd", "Pd", "Al", "Si", "Pd", "Pd", "Pd", "Pd", "Si", "Si", "Si", "Pd", "Pd", "Pd", "Pd", "Pd", "Pd", "Pd", "Pd", "Pd", "Pd", "Si", "Si", "Si", "Si", "Si", "Pd", "Pd", "Pd", "Pd", "Pd", "Pd", "Pd", "Pd", "Pd", "Pd", "Si", "Si", "Si", "Si", "Si", "Pd", "Pd", "Pd", "Pd", "Pd", "Pd", "Pd", "Pd", "Pd", "Pd", "Si", "Si", "Si", "Si", "Si", "Pd", "Pd", "Pd", "Pd", "Pd", "Pd", "Pd", "Pd", "Pd", "Pd", "Si", "Si", "Si", "Si", "Si", "Pd", "Pd", "Pd", "Pd", "Pd", "Pd", "Pd", "Pd", "Pd", "Pd", "Si", "Si", "Si", "Si", "Si"], "cartesian_positions_angstrom": [[-3.161, 5.13, -14.611], [-4.031, 8.634, -14.593], [3.022, 6.805, -14.562], [-4.95, 12.169, -14.502], [2.042, 10.307, -14.441], [-5.241, 6.322, -13.247], [-2.842, 7.102, -13.261], [-6.075, 9.961, -13.216], [0.044, 11.758, -13.064], [3.341, 8.79, -13.124], [-0.759, 5.774, -13.25], [-3.703, 10.535, -13.119], [-4.512, 14.076, -13.068], [-2.01, 3.644, -13.055], [-3.364, 16.243, -12.979], [0.064, 2.386, -12.889], [-1.44, 9.318, -12.909], [-2.554, 12.666, -12.805], [1.118, 7.722, -12.823], [1.826, 4.724, -12.712], [0.824, 9.806, -11.698], [-3.73, 8.606, -11.554], [-2.853, 5.503, -11.482], [-1.15, 7.416, -11.261], [-0.279, 4.547, -11.163], [-6.497, 11.496, -11.148], [-2.258, 14.49, -11.077], [-2.026, 10.968, -10.991], [-4.635, 13.197, -10.874], [2.219, 6.411, -10.886], [-6.437, 8.648, -10.941], [3.101, 8.784, -10.839], [-2.068, 2.813, -10.728], [-4.39, 6.387, -9.473], [-4.265, 10.851, -9.35], [0.126, 2.235, -9.335], [-4.259, 15.339, -9.228], [0.076, 10.971, -9.227], [0.189, 6.561, -9.081], [-4.355, 4.418, -7.67], [-4.363, 8.598, -7.78], [-4.37, 13.064, -7.736], [-0.003, 0.088, -7.655], [-0.023, 4.319, -7.642], [0.008, 8.825, -7.648], [-2.179, 13.075, -6.152], [-6.537, 8.716, -6.152], [2.179, 4.358, -6.152], [2.179, 8.716, -6.152], [-2.179, 4.358, -6.152], [-2.179, 8.716, -6.152], [-2.179, 10.896, -4.608], [-6.537, 6.537, -4.608], [-6.537, 10.896, -4.608], [2.179, 6.537, -4.608], [-2.179, 2.179, -4.608], [-2.179, 6.537, -4.608], [0.0, 10.896, -3.064], [-4.358, 6.537, -3.064], [-4.358, 10.896, -3.064], [-4.358, 15.254, -3.064], [0.0, 2.179, -3.064], [0.0, 6.537, -3.064], [-4.358, 4.358, -1.532], [-4.358, 8.716, -1.532], [-4.358, 13.075, -1.532], [0.0, 0.0, -1.532], [0.0, 4.358, -1.532], [0.0, 8.716, -1.532], [-2.179, 13.075, 0.0], [-6.537, 8.716, 0.0], [2.179, 4.358, 0.0], [2.179, 8.716, 0.0], [-2.179, 4.358, 0.0], [-2.179, 8.716, 0.0], [-2.179, 10.896, 1.544], [-6.537, 6.537, 1.544], [-6.537, 10.896, 1.544], [2.179, 6.537, 1.544], [-2.179, 2.179, 1.544], [-2.179, 6.537, 1.544], [0.0, 10.896, 3.088], [-4.358, 6.537, 3.088], [-4.358, 10.896, 3.088], [-4.358, 15.254, 3.088], [0.0, 2.179, 3.088], [0.0, 6.537, 3.088], [-4.358, 4.358, 4.62], [-4.358, 8.716, 4.62], [-4.358, 13.075, 4.62], [0.0, 0.0, 4.62], [0.0, 4.358, 4.62], [0.0, 8.716, 4.62], [-2.179, 13.075, 6.152], [-6.537, 8.716, 6.152], [2.179, 4.358, 6.152], [2.179, 8.716, 6.152], [-2.179, 4.358, 6.152], [-2.179, 8.716, 6.152], [-2.174, 10.892, 7.697], [-6.523, 6.536, 7.683], [-6.555, 10.897, 7.688], [2.145, 6.53, 7.668], [-2.156, 2.193, 7.702], [-2.185, 6.536, 7.683], [-4.383, 15.195, 9.162], [-0.018, 6.536, 9.238], [-4.374, 10.876, 9.232], [-4.345, 6.447, 9.25], [0.012, 10.88, 9.247], [0.015, 2.252, 9.282], [4.205, 8.678, 10.615], [-4.391, 8.659, 10.714], [-4.316, 13.043, 10.769], [0.053, 8.695, 10.769], [-0.041, 13.002, 10.837], [-0.012, 4.445, 10.882], [-6.712, 8.48, 12.186], [-2.212, 4.29, 12.411], [-2.161, 8.934, 12.341], [2.265, 4.666, 12.408], [-2.209, 13.142, 12.435], [2.184, 8.641, 12.443], [-6.311, 10.912, 13.392], [-3.635, 11.021, 13.797], [-2.357, 6.505, 13.907], [-5.101, 15.463, 13.938], [-1.693, 2.081, 13.981], [-4.494, 8.35, 13.972], [-2.438, 15.195, 14.134], [-1.258, 11.156, 14.197], [0.258, 3.817, 14.249], [-0.426, 8.1, 14.243], [-7.891, 9.403, 14.568], [2.1, 8.533, 15.445], [0.78, 6.285, 15.497], [-1.046, 13.263, 15.489], [-5.932, 13.548, 15.501], [1.099, 12.138, 15.574], [-5.146, 10.248, 15.642], [-4.207, 6.614, 15.66], [0.068, 9.898, 15.776], [-7.232, 11.43, 15.929], [-6.324, 7.978, 15.975], [-3.354, 12.522, 15.863], [-2.577, 9.118, 16.006], [-1.598, 5.69, 16.1], [-4.324, 15.889, 16.215], [-0.883, 2.126, 16.318], [-0.338, 7.922, 17.174], [-1.246, 11.388, 17.2], [-2.141, 14.64, 17.256], [0.482, 4.395, 17.267], [-7.449, 9.505, 17.406], [-4.518, 13.93, 17.576], [3.291, 8.809, 17.635], [-1.868, 3.801, 17.669], [-2.674, 7.244, 17.61], [-3.555, 10.686, 17.599], [-4.897, 8.401, 17.901], [-5.816, 11.839, 17.942], [2.059, 6.654, 17.892], [1.162, 10.18, 17.975], [-4.013, 4.942, 17.964], [-3.625, 16.157, 19.197], [-0.121, 2.336, 19.24], [-0.998, 5.831, 19.167], [-1.851, 9.313, 19.144], [-2.813, 12.702, 19.164], [-5.736, 6.243, 19.498], [-6.601, 9.703, 19.589], [1.213, 4.528, 19.519], [0.376, 8.017, 19.448], [-0.514, 11.567, 19.477], [-3.486, 6.988, 19.871], [-4.356, 10.398, 19.88], [-5.258, 13.883, 19.875], [2.613, 8.686, 19.901], [-2.611, 3.487, 19.914], [-2.829, 14.57, 21.384], [-8.083, 9.336, 21.406], [-0.206, 4.142, 21.405], [-1.075, 7.648, 21.339], [-1.96, 11.135, 21.358], [-3.114, 8.923, 21.372], [-4.014, 12.391, 21.374], [-4.882, 15.852, 21.361], [-1.39, 1.953, 21.395], [-2.232, 5.469, 21.351], [-5.524, 8.202, 21.403], [-6.409, 11.672, 21.374], [1.437, 6.472, 21.344], [0.575, 9.99, 21.369], [-0.296, 13.484, 21.348], [-3.458, 6.928, 22.861], [-4.359, 10.431, 22.855], [-5.243, 13.891, 22.834], [2.605, 8.672, 22.835], [-2.616, 3.523, 22.828], [-5.731, 6.27, 23.258], [-6.594, 9.734, 23.22], [1.239, 4.481, 23.285], [0.366, 8.031, 23.188], [-0.503, 11.546, 23.19], [-1.874, 9.288, 23.544], [-2.774, 12.778, 23.61], [-3.672, 16.194, 23.588], [-0.177, 2.275, 23.642], [-0.97, 5.772, 23.585], [-4.831, 8.357, 24.838], [-5.732, 11.938, 24.838], [1.978, 6.564, 24.71], [1.227, 10.252, 24.742], [-4.038, 4.938, 24.854], [-2.708, 7.104, 25.166], [-3.567, 10.603, 25.102], [-4.51, 14.212, 25.158], [3.499, 8.895, 25.046], [-1.823, 3.741, 25.087]]}, "structure_relaxed_in_r2scan": {"lattice_angstrom": [[4.358, 8.716, 0.0], [-8.716, 8.716, 0.0], [2.711, 2.7, 40.026]], "species": ["Pd", "Pd", "Pd", "Pd", "Pd", "Pd", "Si", "Pd", "Pd", "Si", "Pd", "Si", "Si", "Si", "Pd", "Pd", "Pd", "Pd", "Pd", "Pd", "Al", "Pd", "Pd", "Al", "Al", "Al", "Al", "Al", "Pd", "Al", "Sb", "Pd", "Pd", "Sb", "Sb", "Sb", "Sb", "Sb", "Sb", "Ga", "Ga", "Ga", "Ga", "Ga", "Ga", "Sb", "Sb", "Sb", "Sb", "Sb", "Sb", "Al", "Al", "Al", "Al", "Al", "Al", "Sb", "Sb", "Sb", "Sb", "Sb", "Sb", "Ga", "Ga", "Ga", "Ga", "Ga", "Ga", "Sb", "Sb", "Sb", "Sb", "Sb", "Sb", "Al", "Al", "Al", "Al", "Al", "Al", "Sb", "Sb", "Sb", "Sb", "Sb", "Sb", "Ga", "Ga", "Ga", "Ga", "Ga", "Ga", "Sb", "Sb", "Sb", "Sb", "Sb", "Sb", "Al", "Al", "Al", "Al", "Al", "Al", "Sb", "Sb", "Sb", "Sb", "Sb", "Sb", "Ga", "Ga", "Ga", "Ga", "Ga", "Ga", "Sb", "Sb", "Sb", "Sb", "Sb", "Sb", "Al", "Al", "Al", "Al", "Al", "Ga", "Pd", "Pd", "Pd", "Pd", "Pd", "Pd", "Al", "Si", "Pd", "Pd", "Pd", "Pd", "Si", "Si", "Si", "Pd", "Pd", "Pd", "Pd", "Pd", "Pd", "Pd", "Pd", "Pd", "Pd", "Si", "Si", "Si", "Si", "Si", "Pd", "Pd", "Pd", "Pd", "Pd", "Pd", "Pd", "Pd", "Pd", "Pd", "Si", "Si", "Si", "Si", "Si", "Pd", "Pd", "Pd", "Pd", "Pd", "Pd", "Pd", "Pd", "Pd", "Pd", "Si", "Si", "Si", "Si", "Si", "Pd", "Pd", "Pd", "Pd", "Pd", "Pd", "Pd", "Pd", "Pd", "Pd", "Si", "Si", "Si", "Si", "Si", "Pd", "Pd", "Pd", "Pd", "Pd", "Pd", "Pd", "Pd", "Pd", "Pd", "Si", "Si", "Si", "Si", "Si"], "cartesian_positions_angstrom": [[-3.148, 5.122, -14.636], [-3.993, 8.622, -14.584], [3.03, 6.842, -14.566], [-4.902, 12.163, -14.495], [2.086, 10.243, -14.429], [-5.214, 6.317, -13.263], [-2.818, 7.071, -13.267], [-6.047, 9.953, -13.278], [0.063, 11.703, -13.203], [3.395, 8.774, -13.052], [-0.736, 5.777, -13.248], [-3.679, 10.531, -13.104], [-4.489, 14.102, -13.091], [-2.014, 3.643, -13.069], [-3.326, 16.217, -12.994], [0.062, 2.372, -12.889], [-1.419, 9.287, -12.929], [-2.516, 12.673, -12.817], [1.132, 7.765, -12.829], [1.827, 4.736, -12.765], [0.767, 9.836, -11.686], [-3.674, 8.551, -11.557], [-2.86, 5.454, -11.51], [-1.161, 7.386, -11.262], [-0.253, 4.522, -11.199], [-6.561, 11.48, -11.136], [-2.356, 14.515, -11.076], [-2.076, 10.94, -10.991], [-4.673, 13.109, -10.989], [2.204, 6.37, -10.891], [-6.37, 8.643, -10.97], [2.974, 8.787, -10.787], [-2.066, 2.81, -10.739], [-4.441, 6.445, -9.534], [-4.282, 10.901, -9.303], [0.115, 2.215, -9.328], [-4.307, 15.234, -9.196], [0.042, 10.984, -9.237], [0.168, 6.613, -9.081], [-4.346, 4.47, -7.69], [-4.379, 8.611, -7.787], [-4.362, 13.039, -7.66], [-0.0, 0.037, -7.681], [-0.031, 4.352, -7.654], [0.018, 8.856, -7.633], [-2.179, 13.075, -6.152], [-6.537, 8.716, -6.152], [2.179, 4.358, -6.152], [2.179, 8.716, -6.152], [-2.179, 4.358, -6.152], [-2.179, 8.716, -6.152], [-2.179, 10.896, -4.608], [-6.537, 6.537, -4.608], [-6.537, 10.896, -4.608], [2.179, 6.537, -4.608], [-2.179, 2.179, -4.608], [-2.179, 6.537, -4.608], [0.0, 10.896, -3.064], [-4.358, 6.537, -3.064], [-4.358, 10.896, -3.064], [-4.358, 15.254, -3.064], [0.0, 2.179, -3.064], [0.0, 6.537, -3.064], [-4.358, 4.358, -1.532], [-4.358, 8.716, -1.532], [-4.358, 13.075, -1.532], [0.0, 0.0, -1.532], [0.0, 4.358, -1.532], [0.0, 8.716, -1.532], [-2.179, 13.075, 0.0], [-6.537, 8.716, 0.0], [2.179, 4.358, 0.0], [2.179, 8.716, 0.0], [-2.179, 4.358, 0.0], [-2.179, 8.716, 0.0], [-2.179, 10.896, 1.544], [-6.537, 6.537, 1.544], [-6.537, 10.896, 1.544], [2.179, 6.537, 1.544], [-2.179, 2.179, 1.544], [-2.179, 6.537, 1.544], [0.0, 10.896, 3.088], [-4.358, 6.537, 3.088], [-4.358, 10.896, 3.088], [-4.358, 15.254, 3.088], [0.0, 2.179, 3.088], [0.0, 6.537, 3.088], [-4.358, 4.358, 4.62], [-4.358, 8.716, 4.62], [-4.358, 13.075, 4.62], [0.0, 0.0, 4.62], [0.0, 4.358, 4.62], [0.0, 8.716, 4.62], [-2.179, 13.075, 6.152], [-6.537, 8.716, 6.152], [2.179, 4.358, 6.152], [2.179, 8.716, 6.152], [-2.179, 4.358, 6.152], [-2.179, 8.716, 6.152], [-2.176, 10.893, 7.705], [-6.529, 6.536, 7.701], [-6.558, 10.896, 7.7], [2.164, 6.527, 7.673], [-2.146, 2.195, 7.705], [-2.195, 6.536, 7.688], [-4.383, 15.18, 9.199], [-0.01, 6.558, 9.212], [-4.379, 10.892, 9.246], [-4.348, 6.46, 9.27], [0.023, 10.89, 9.23], [0.014, 2.245, 9.298], [4.207, 8.67, 10.648], [-4.382, 8.683, 10.735], [-4.308, 13.03, 10.834], [0.056, 8.712, 10.759], [-0.034, 12.994, 10.839], [-0.008, 4.472, 10.852], [-6.712, 8.561, 12.173], [-2.182, 4.323, 12.384], [-2.131, 8.932, 12.333], [2.246, 4.73, 12.433], [-2.167, 13.128, 12.457], [2.167, 8.653, 12.466], [-6.379, 10.961, 13.416], [-3.681, 11.017, 13.844], [-2.366, 6.509, 13.906], [-5.052, 15.494, 13.928], [-1.686, 2.126, 13.97], [-4.495, 8.313, 13.979], [-2.401, 15.236, 14.087], [-1.31, 11.118, 14.191], [0.297, 3.861, 14.276], [-0.432, 8.134, 14.225], [-7.937, 9.408, 14.554], [2.108, 8.545, 15.424], [0.787, 6.299, 15.521], [-1.073, 13.226, 15.514], [-5.904, 13.588, 15.46], [1.066, 12.112, 15.617], [-5.164, 10.202, 15.639], [-4.206, 6.574, 15.663], [0.085, 9.9, 15.783], [-7.22, 11.423, 15.938], [-6.339, 7.967, 15.962], [-3.387, 12.463, 15.966], [-2.594, 9.096, 16.021], [-1.598, 5.693, 16.11], [-4.334, 15.908, 16.226], [-0.884, 2.15, 16.322], [-0.335, 7.928, 17.168], [-1.259, 11.322, 17.212], [-2.155, 14.639, 17.236], [0.5, 4.4, 17.266], [-7.443, 9.501, 17.402], [-4.516, 13.96, 17.597], [3.286, 8.828, 17.637], [-1.882, 3.821, 17.674], [-2.69, 7.214, 17.622], [-3.579, 10.625, 17.618], [-4.913, 8.351, 17.906], [-5.781, 11.868, 17.9], [2.064, 6.656, 17.88], [1.163, 10.166, 17.977], [-4.063, 4.904, 17.969], [-3.608, 16.147, 19.195], [-0.072, 2.354, 19.242], [-0.976, 5.859, 19.13], [-1.868, 9.286, 19.146], [-2.808, 12.689, 19.152], [-5.741, 6.237, 19.505], [-6.612, 9.706, 19.593], [1.212, 4.562, 19.522], [0.373, 8.065, 19.463], [-0.504, 11.563, 19.483], [-3.49, 6.958, 19.878], [-4.377, 10.394, 19.875], [-5.26, 13.874, 19.886], [2.623, 8.682, 19.9], [-2.596, 3.49, 19.908], [-2.829, 14.564, 21.386], [-8.084, 9.312, 21.398], [-0.21, 4.151, 21.394], [-1.079, 7.625, 21.338], [-1.958, 11.127, 21.343], [-3.108, 8.919, 21.357], [-4.011, 12.382, 21.366], [-4.879, 15.842, 21.358], [-1.379, 1.947, 21.37], [-2.228, 5.462, 21.348], [-5.505, 8.209, 21.402], [-6.409, 11.672, 21.406], [1.45, 6.477, 21.356], [0.593, 9.994, 21.372], [-0.287, 13.488, 21.354], [-3.451, 6.932, 22.859], [-4.349, 10.432, 22.845], [-5.233, 13.886, 22.841], [2.609, 8.663, 22.843], [-2.619, 3.513, 22.825], [-5.729, 6.306, 23.247], [-6.588, 9.746, 23.197], [1.241, 4.511, 23.278], [0.369, 8.028, 23.171], [-0.505, 11.55, 23.175], [-1.849, 9.306, 23.508], [-2.747, 12.777, 23.596], [-3.672, 16.198, 23.601], [-0.172, 2.272, 23.59], [-0.966, 5.744, 23.584], [-4.871, 8.367, 24.809], [-5.722, 11.934, 24.856], [1.979, 6.534, 24.744], [1.209, 10.246, 24.739], [-4.039, 4.944, 24.856], [-2.737, 7.157, 25.146], [-3.551, 10.59, 25.074], [-4.499, 14.19, 25.135], [3.482, 8.932, 25.042], [-1.818, 3.708, 25.068]]}}, {"contact_face": "(10-10)", "contact_strains_percent": [6.5, -1.6], "area_angstrom2": 95.0, "formula": "Al24Ga20Pd73Sb40Si31", "electron_barrier_eV": 0.4, "hole_barrier_eV": 0.45, "interface_energy_J_per_m2": 0.46, "k_mesh": [4, 4, 1], "largest_force_eV_per_angstrom": 0.057, "relaxation_settled": true, "thickest_mixed_layer_angstrom": 1.3, "contact_atoms": 104, "contact_atoms_over_3.6_angstrom_from_the_semiconductors": 70, "structure_from_the_learned_potential": {"lattice_angstrom": [[4.358, 8.716, 0.0], [-8.716, 4.358, 0.0], [-2.038, -4.286, 41.039]], "species": ["Si", "Si", "Si", "Si", "Pd", "Pd", "Pd", "Pd", "Pd", "Pd", "Si", "Pd", "Pd", "Si", "Pd", "Pd", "Si", "Al", "Pd", "Pd", "Pd", "Pd", "Pd", "Pd", "Al", "Al", "Al", "Al", "Sb", "Sb", "Sb", "Sb", "Sb", "Ga", "Ga", "Ga", "Ga", "Ga", "Sb", "Sb", "Sb", "Sb", "Sb", "Al", "Al", "Al", "Al", "Al", "Sb", "Sb", "Sb", "Sb", "Sb", "Ga", "Ga", "Ga", "Ga", "Ga", "Sb", "Sb", "Sb", "Sb", "Sb", "Al", "Al", "Al", "Al", "Al", "Sb", "Sb", "Sb", "Sb", "Sb", "Ga", "Ga", "Ga", "Ga", "Ga", "Sb", "Sb", "Sb", "Sb", "Sb", "Al", "Al", "Al", "Al", "Al", "Sb", "Sb", "Sb", "Sb", "Sb", "Ga", "Ga", "Ga", "Ga", "Ga", "Sb", "Sb", "Sb", "Sb", "Sb", "Pd", "Al", "Al", "Al", "Al", "Pd", "Pd", "Pd", "Pd", "Pd", "Pd", "Pd", "Pd", "Si", "Si", "Si", "Pd", "Pd", "Si", "Pd", "Pd", "Pd", "Si", "Si", "Si", "Pd", "Si", "Pd", "Pd", "Pd", "Pd", "Pd", "Pd", "Pd", "Pd", "Pd", "Pd", "Si", "Si", "Si", "Si", "Pd", "Pd", "Pd", "Pd", "Pd", "Pd", "Pd", "Pd", "Si", "Si", "Si", "Si", "Pd", "Pd", "Pd", "Pd", "Pd", "Pd", "Pd", "Pd", "Si", "Si", "Si", "Si", "Pd", "Pd", "Pd", "Pd", "Pd", "Pd", "Pd", "Pd", "Si", "Si", "Si", "Si", "Pd", "Pd", "Pd", "Pd", "Pd", "Pd", "Pd", "Pd"], "cartesian_positions_angstrom": [[0.033, 7.463, -14.377], [-3.395, 6.418, -14.311], [3.554, 8.662, -14.349], [-6.406, 5.568, -14.253], [-0.577, 10.013, -14.142], [-4.23, 8.829, -13.997], [-1.94, 2.369, -13.974], [1.632, 3.544, -13.915], [1.589, 8.604, -12.972], [-1.884, 7.716, -13.0], [-2.59, 10.128, -12.784], [0.351, 1.315, -12.727], [-4.963, 6.566, -12.385], [-3.832, 2.793, -12.53], [-6.078, 3.795, -12.575], [-2.563, 4.882, -12.496], [-0.458, 3.698, -12.53], [-5.933, 9.457, -12.264], [-4.614, 11.591, -12.355], [0.349, 6.046, -12.197], [-0.639, 9.71, -11.355], [1.4, 3.447, -11.058], [-2.193, 1.924, -11.003], [-3.645, 9.004, -11.002], [2.029, 7.873, -10.747], [-2.159, 6.739, -10.787], [-6.65, 5.396, -10.742], [-2.218, 11.381, -10.354], [-4.482, 6.574, -9.388], [0.06, 6.526, -9.291], [-4.622, 10.997, -9.259], [-0.172, 2.109, -9.286], [-4.108, 2.152, -9.107], [-4.338, 4.432, -7.708], [-4.405, 8.722, -7.74], [0.01, 0.051, -7.637], [0.021, 4.316, -7.732], [0.001, 8.68, -7.654], [-6.537, 4.358, -6.152], [2.179, 4.358, -6.152], [2.179, 8.716, -6.152], [-2.179, 4.358, -6.152], [-2.179, 8.716, -6.152], [-2.179, 10.896, -4.608], [-6.537, 6.537, -4.608], [2.179, 6.537, -4.608], [-2.179, 2.179, -4.608], [-2.179, 6.537, -4.608], [-4.358, 2.179, -3.064], [-4.358, 6.537, -3.064], [-4.358, 10.896, -3.064], [0.0, 2.179, -3.064], [0.0, 6.537, -3.064], [-4.358, 4.358, -1.532], [-4.358, 8.716, -1.532], [0.0, 0.0, -1.532], [0.0, 4.358, -1.532], [0.0, 8.716, -1.532], [-6.537, 4.358, 0.0], [2.179, 4.358, 0.0], [2.179, 8.716, 0.0], [-2.179, 4.358, 0.0], [-2.179, 8.716, 0.0], [-2.179, 10.896, 1.544], [-6.537, 6.537, 1.544], [2.179, 6.537, 1.544], [-2.179, 2.179, 1.544], [-2.179, 6.537, 1.544], [-4.358, 2.179, 3.088], [-4.358, 6.537, 3.088], [-4.358, 10.896, 3.088], [0.0, 2.179, 3.088], [0.0, 6.537, 3.088], [-4.358, 4.358, 4.62], [-4.358, 8.716, 4.62], [0.0, 0.0, 4.62], [0.0, 4.358, 4.62], [0.0, 8.716, 4.62], [-6.537, 4.358, 6.152], [2.179, 4.358, 6.152], [2.179, 8.716, 6.152], [-2.179, 4.358, 6.152], [-2.179, 8.716, 6.152], [-2.183, 10.893, 7.676], [-6.571, 6.532, 7.696], [2.184, 6.551, 7.686], [-2.163, 2.167, 7.691], [-2.168, 6.542, 7.685], [0.003, 10.846, 9.209], [-4.364, 6.528, 9.203], [-4.356, 10.923, 9.232], [0.013, 6.594, 9.254], [-0.019, 2.112, 9.292], [-4.449, 4.322, 10.691], [-4.442, 8.728, 10.691], [0.063, 4.374, 10.691], [-0.111, 8.734, 10.841], [-4.245, 13.004, 10.897], [-2.197, 4.442, 12.149], [-6.531, 8.611, 12.272], [-6.421, 4.157, 12.464], [-2.405, 8.808, 12.515], [2.742, 8.323, 13.051], [0.234, 9.469, 13.152], [-1.685, 2.254, 13.676], [-6.66, 6.439, 13.813], [-3.003, 6.512, 13.909], [0.145, 7.21, 13.942], [-2.543, 10.904, 14.238], [2.374, 5.813, 14.372], [-0.597, 4.814, 14.449], [-3.814, 3.551, 14.431], [-1.739, 8.369, 15.371], [-5.081, 7.558, 15.454], [0.142, 2.154, 15.422], [1.411, 9.722, 15.63], [-4.17, 9.87, 15.67], [-0.759, 10.806, 15.765], [1.286, 4.33, 15.87], [3.72, 7.894, 15.809], [-6.014, 4.858, 15.831], [-1.987, 3.387, 16.054], [-2.81, 5.706, 16.182], [0.509, 6.758, 16.28], [-2.674, 11.193, 17.229], [-7.952, 4.889, 17.293], [1.916, 8.229, 17.562], [-4.76, 6.106, 17.524], [2.762, 5.631, 17.565], [-1.443, 7.129, 17.647], [-3.52, 8.435, 17.606], [-3.947, 3.449, 17.639], [-6.992, 7.164, 17.652], [-0.442, 9.376, 17.712], [-1.362, 1.773, 17.748], [-0.575, 4.544, 17.767], [0.525, 6.802, 19.076], [-2.83, 5.702, 19.044], [3.91, 7.893, 18.91], [-6.156, 4.615, 18.96], [1.417, 4.49, 19.409], [-2.117, 3.332, 19.431], [-4.179, 9.873, 19.398], [-0.977, 10.998, 19.394], [-1.84, 8.25, 19.91], [-5.098, 7.264, 19.675], [1.511, 9.323, 19.79], [0.376, 1.758, 19.959], [-0.672, 4.881, 20.759], [-4.111, 4.05, 20.887], [2.571, 6.31, 20.897], [-2.91, 11.444, 20.812], [0.214, 7.74, 21.26], [-3.166, 6.603, 21.257], [3.478, 8.78, 21.195], [-6.279, 5.572, 21.202], [-0.507, 10.106, 21.604], [-3.996, 8.926, 21.643], [-1.82, 2.421, 21.615], [1.748, 3.611, 21.614], [-1.693, 7.883, 23.012], [-4.885, 6.604, 23.117], [1.633, 8.804, 23.073], [0.508, 1.362, 22.952], [-2.509, 10.32, 23.032], [-5.845, 9.544, 23.095], [-3.688, 2.932, 23.069], [-0.297, 3.803, 22.991], [0.597, 6.15, 23.024], [-2.442, 5.103, 23.018], [-4.65, 11.701, 23.052], [-5.957, 3.968, 23.016], [-0.515, 10.061, 24.518], [-3.973, 8.976, 24.55], [-1.733, 2.388, 24.442], [1.695, 3.532, 24.456], [0.158, 7.698, 24.859], [-2.996, 6.673, 24.777], [3.64, 8.867, 24.899], [-6.55, 5.453, 24.847], [-2.904, 11.51, 25.176], [2.491, 6.279, 25.249], [-4.064, 4.03, 25.188], [-0.606, 4.869, 25.23], [-1.885, 8.426, 26.354], [-5.082, 6.982, 26.196], [1.593, 9.298, 26.31], [0.279, 1.98, 26.468]]}, "structure_relaxed_in_r2scan": {"lattice_angstrom": [[4.358, 8.716, 0.0], [-8.716, 4.358, 0.0], [-2.042, -4.315, 41.006]], "species": ["Si", "Si", "Si", "Si", "Pd", "Pd", "Pd", "Pd", "Pd", "Pd", "Si", "Pd", "Pd", "Si", "Pd", "Pd", "Si", "Al", "Pd", "Pd", "Pd", "Pd", "Pd", "Pd", "Al", "Al", "Al", "Al", "Sb", "Sb", "Sb", "Sb", "Sb", "Ga", "Ga", "Ga", "Ga", "Ga", "Sb", "Sb", "Sb", "Sb", "Sb", "Al", "Al", "Al", "Al", "Al", "Sb", "Sb", "Sb", "Sb", "Sb", "Ga", "Ga", "Ga", "Ga", "Ga", "Sb", "Sb", "Sb", "Sb", "Sb", "Al", "Al", "Al", "Al", "Al", "Sb", "Sb", "Sb", "Sb", "Sb", "Ga", "Ga", "Ga", "Ga", "Ga", "Sb", "Sb", "Sb", "Sb", "Sb", "Al", "Al", "Al", "Al", "Al", "Sb", "Sb", "Sb", "Sb", "Sb", "Ga", "Ga", "Ga", "Ga", "Ga", "Sb", "Sb", "Sb", "Sb", "Sb", "Pd", "Al", "Al", "Al", "Al", "Pd", "Pd", "Pd", "Pd", "Pd", "Pd", "Pd", "Pd", "Si", "Si", "Si", "Pd", "Pd", "Si", "Pd", "Pd", "Pd", "Si", "Si", "Si", "Pd", "Si", "Pd", "Pd", "Pd", "Pd", "Pd", "Pd", "Pd", "Pd", "Pd", "Pd", "Si", "Si", "Si", "Si", "Pd", "Pd", "Pd", "Pd", "Pd", "Pd", "Pd", "Pd", "Si", "Si", "Si", "Si", "Pd", "Pd", "Pd", "Pd", "Pd", "Pd", "Pd", "Pd", "Si", "Si", "Si", "Si", "Pd", "Pd", "Pd", "Pd", "Pd", "Pd", "Pd", "Pd", "Si", "Si", "Si", "Si", "Pd", "Pd", "Pd", "Pd", "Pd", "Pd", "Pd", "Pd"], "cartesian_positions_angstrom": [[0.026, 7.489, -14.346], [-3.443, 6.43, -14.292], [3.525, 8.695, -14.336], [-6.357, 5.591, -14.24], [-0.586, 10.029, -14.124], [-4.239, 8.864, -13.99], [-1.907, 2.398, -13.953], [1.639, 3.572, -13.911], [1.585, 8.627, -12.958], [-1.916, 7.728, -12.982], [-2.577, 10.146, -12.793], [0.384, 1.329, -12.752], [-4.946, 6.624, -12.32], [-3.818, 2.784, -12.527], [-6.053, 3.82, -12.556], [-2.555, 4.888, -12.484], [-0.436, 3.719, -12.548], [-5.936, 9.479, -12.262], [-4.596, 11.604, -12.349], [0.346, 6.07, -12.181], [-0.625, 9.683, -11.338], [1.397, 3.456, -11.02], [-2.247, 1.916, -10.943], [-3.653, 9.042, -11.002], [2.048, 7.898, -10.736], [-2.166, 6.748, -10.784], [-6.666, 5.406, -10.753], [-2.244, 11.345, -10.374], [-4.48, 6.579, -9.385], [0.048, 6.508, -9.308], [-4.661, 10.973, -9.258], [-0.189, 2.12, -9.282], [-4.166, 2.148, -9.087], [-4.348, 4.428, -7.706], [-4.406, 8.712, -7.731], [0.02, 0.051, -7.656], [0.025, 4.312, -7.731], [0.01, 8.675, -7.654], [-6.537, 4.358, -6.152], [2.179, 4.358, -6.152], [2.179, 8.716, -6.152], [-2.179, 4.358, -6.152], [-2.179, 8.716, -6.152], [-2.179, 10.896, -4.608], [-6.537, 6.537, -4.608], [2.179, 6.537, -4.608], [-2.179, 2.179, -4.608], [-2.179, 6.537, -4.608], [-4.358, 2.179, -3.064], [-4.358, 6.537, -3.064], [-4.358, 10.896, -3.064], [0.0, 2.179, -3.064], [0.0, 6.537, -3.064], [-4.358, 4.358, -1.532], [-4.358, 8.716, -1.532], [0.0, 0.0, -1.532], [0.0, 4.358, -1.532], [0.0, 8.716, -1.532], [-6.537, 4.358, 0.0], [2.179, 4.358, 0.0], [2.179, 8.716, 0.0], [-2.179, 4.358, 0.0], [-2.179, 8.716, 0.0], [-2.179, 10.896, 1.544], [-6.537, 6.537, 1.544], [2.179, 6.537, 1.544], [-2.179, 2.179, 1.544], [-2.179, 6.537, 1.544], [-4.358, 2.179, 3.088], [-4.358, 6.537, 3.088], [-4.358, 10.896, 3.088], [0.0, 2.179, 3.088], [0.0, 6.537, 3.088], [-4.358, 4.358, 4.62], [-4.358, 8.716, 4.62], [0.0, 0.0, 4.62], [0.0, 4.358, 4.62], [0.0, 8.716, 4.62], [-6.537, 4.358, 6.152], [2.179, 4.358, 6.152], [2.179, 8.716, 6.152], [-2.179, 4.358, 6.152], [-2.179, 8.716, 6.152], [-2.182, 10.896, 7.692], [-6.562, 6.533, 7.713], [2.19, 6.556, 7.7], [-2.146, 2.164, 7.706], [-2.164, 6.543, 7.689], [0.012, 10.858, 9.219], [-4.346, 6.553, 9.216], [-4.35, 10.942, 9.257], [0.012, 6.599, 9.258], [-0.002, 2.099, 9.321], [-4.439, 4.345, 10.692], [-4.446, 8.748, 10.715], [0.063, 4.376, 10.701], [-0.172, 8.734, 10.839], [-4.234, 13.001, 10.972], [-2.185, 4.449, 12.145], [-6.541, 8.594, 12.29], [-6.367, 4.172, 12.473], [-2.432, 8.836, 12.544], [2.762, 8.328, 13.114], [0.244, 9.426, 13.132], [-1.683, 2.279, 13.686], [-6.662, 6.429, 13.822], [-3.008, 6.517, 13.894], [0.141, 7.17, 13.924], [-2.552, 10.927, 14.258], [2.417, 5.811, 14.374], [-0.621, 4.801, 14.457], [-3.866, 3.54, 14.41], [-1.715, 8.379, 15.348], [-5.062, 7.55, 15.433], [0.169, 2.161, 15.428], [1.374, 9.727, 15.61], [-4.172, 9.889, 15.701], [-0.778, 10.808, 15.798], [1.274, 4.355, 15.868], [3.737, 7.932, 15.84], [-6.065, 4.847, 15.871], [-2.016, 3.381, 16.028], [-2.814, 5.727, 16.174], [0.496, 6.77, 16.26], [-2.688, 11.19, 17.293], [-7.967, 4.916, 17.384], [1.891, 8.249, 17.555], [-4.759, 6.112, 17.507], [2.736, 5.641, 17.553], [-1.445, 7.127, 17.644], [-3.531, 8.417, 17.602], [-3.952, 3.472, 17.622], [-6.986, 7.194, 17.644], [-0.434, 9.373, 17.724], [-1.396, 1.786, 17.737], [-0.595, 4.548, 17.758], [0.518, 6.809, 19.068], [-2.844, 5.708, 19.042], [3.851, 7.871, 18.918], [-6.1, 4.64, 18.966], [1.389, 4.504, 19.388], [-2.111, 3.352, 19.419], [-4.174, 9.891, 19.367], [-0.964, 11.022, 19.375], [-1.831, 8.203, 19.914], [-5.099, 7.249, 19.686], [1.517, 9.295, 19.822], [0.393, 1.663, 19.936], [-0.677, 4.891, 20.733], [-4.085, 4.034, 20.882], [2.557, 6.266, 20.882], [-2.908, 11.466, 20.779], [0.212, 7.734, 21.264], [-3.174, 6.599, 21.261], [3.449, 8.769, 21.207], [-6.263, 5.576, 21.214], [-0.547, 10.109, 21.57], [-3.968, 8.957, 21.592], [-1.786, 2.438, 21.584], [1.702, 3.596, 21.576], [-1.691, 7.866, 22.997], [-4.894, 6.665, 23.085], [1.609, 8.86, 23.03], [0.503, 1.341, 22.934], [-2.513, 10.332, 23.005], [-5.818, 9.46, 23.082], [-3.669, 2.87, 23.061], [-0.308, 3.817, 22.973], [0.642, 6.141, 23.014], [-2.47, 5.066, 23.012], [-4.691, 11.664, 23.032], [-5.91, 3.969, 23.009], [-0.542, 10.059, 24.515], [-3.927, 8.975, 24.543], [-1.71, 2.406, 24.447], [1.659, 3.518, 24.454], [0.189, 7.704, 24.83], [-3.009, 6.648, 24.747], [3.611, 8.862, 24.86], [-6.542, 5.463, 24.812], [-2.917, 11.529, 25.147], [2.513, 6.23, 25.237], [-4.059, 3.984, 25.207], [-0.609, 4.899, 25.218], [-1.851, 8.386, 26.329], [-5.072, 6.948, 26.14], [1.603, 9.272, 26.264], [0.273, 1.983, 26.47]]}}, {"contact_face": "(10-10)", "contact_strains_percent": [5.6, -4.8], "area_angstrom2": 114.0, "formula": "Al30Ga24Pd80Sb48Si34", "electron_barrier_eV": 0.45, "hole_barrier_eV": 0.4, "interface_energy_J_per_m2": 0.56, "k_mesh": [4, 2, 1], "largest_force_eV_per_angstrom": 0.081, "relaxation_settled": true, "thickest_mixed_layer_angstrom": 1.2, "contact_atoms": 114, "contact_atoms_over_3.6_angstrom_from_the_semiconductors": 75, "structure_from_the_learned_potential": {"lattice_angstrom": [[4.358, 4.358, 0.0], [-13.075, 13.075, 0.0], [4.547, -0.925, 39.835]], "species": ["Pd", "Pd", "Pd", "Pd", "Pd", "Pd", "Pd", "Pd", "Pd", "Pd", "Si", "Si", "Pd", "Si", "Si", "Pd", "Pd", "Pd", "Pd", "Al", "Pd", "Pd", "Pd", "Pd", "Al", "Al", "Al", "Al", "Al", "Sb", "Sb", "Sb", "Sb", "Sb", "Sb", "Ga", "Ga", "Ga", "Ga", "Ga", "Ga", "Sb", "Sb", "Sb", "Sb", "Sb", "Sb", "Al", "Al", "Al", "Al", "Al", "Al", "Sb", "Sb", "Sb", "Sb", "Sb", "Sb", "Ga", "Ga", "Ga", "Ga", "Ga", "Ga", "Sb", "Sb", "Sb", "Sb", "Sb", "Sb", "Al", "Al", "Al", "Al", "Al", "Al", "Sb", "Sb", "Sb", "Sb", "Sb", "Sb", "Ga", "Ga", "Ga", "Ga", "Ga", "Ga", "Sb", "Sb", "Sb", "Sb", "Sb", "Sb", "Al", "Al", "Al", "Al", "Al", "Al", "Sb", "Sb", "Sb", "Sb", "Sb", "Sb", "Ga", "Ga", "Ga", "Ga", "Ga", "Ga", "Sb", "Sb", "Sb", "Sb", "Sb", "Sb", "Al", "Pd", "Al", "Al", "Al", "Al", "Pd", "Al", "Pd", "Pd", "Pd", "Pd", "Pd", "Pd", "Pd", "Si", "Si", "Si", "Si", "Pd", "Pd", "Pd", "Si", "Pd", "Pd", "Pd", "Pd", "Pd", "Pd", "Pd", "Pd", "Pd", "Si", "Si", "Si", "Si", "Si", "Pd", "Pd", "Pd", "Pd", "Pd", "Pd", "Pd", "Pd", "Pd", "Pd", "Si", "Si", "Si", "Si", "Si", "Pd", "Pd", "Pd", "Pd", "Pd", "Si", "Si", "Si", "Si", "Si", "Pd", "Pd", "Pd", "Pd", "Pd", "Pd", "Pd", "Pd", "Pd", "Pd", "Pd", "Pd", "Pd", "Pd", "Pd", "Si", "Si", "Si", "Si", "Si", "Pd", "Pd", "Pd", "Pd", "Pd", "Pd", "Pd", "Pd", "Pd", "Pd", "Si", "Si", "Si", "Si", "Si"], "cartesian_positions_angstrom": [[-4.026, 12.379, -14.189], [1.064, 7.103, -14.064], [3.822, 4.391, -14.038], [-1.477, 9.789, -14.088], [-6.784, 15.061, -14.022], [-6.594, 12.466, -13.18], [-3.998, 9.863, -13.065], [-1.422, 7.218, -12.918], [1.211, 4.545, -12.827], [-9.243, 15.059, -12.579], [-1.429, 1.897, -12.77], [-9.231, 9.847, -12.736], [1.011, 1.788, -12.608], [-6.644, 7.283, -12.623], [-4.142, 4.607, -12.55], [-6.771, 9.715, -12.548], [-1.769, 4.369, -12.353], [-9.202, 12.201, -12.333], [-4.168, 7.142, -12.364], [-11.71, 12.424, -12.211], [-4.376, 12.289, -11.339], [-1.767, 9.759, -11.165], [3.543, 4.71, -11.025], [-6.546, 14.53, -11.062], [-4.968, 9.148, -10.918], [-6.814, 11.694, -10.842], [-2.104, 6.246, -10.752], [2.082, 2.778, -10.714], [-2.1, 2.733, -10.474], [-4.388, 6.466, -9.356], [-8.63, 15.249, -9.454], [-8.92, 10.946, -9.369], [0.005, 6.598, -9.178], [0.085, 2.176, -9.052], [-3.738, 10.786, -9.183], [-4.338, 13.124, -7.752], [-8.776, 13.081, -7.74], [-0.022, 8.724, -7.651], [-4.376, 8.629, -7.697], [0.026, -0.125, -7.702], [0.011, 4.45, -7.634], [-6.537, 13.075, -6.152], [-10.896, 13.075, -6.152], [-2.179, 8.716, -6.152], [-6.537, 8.716, -6.152], [2.179, 4.358, -6.152], [-2.179, 4.358, -6.152], [-6.537, 10.896, -4.608], [-6.537, 15.254, -4.608], [-2.179, 6.537, -4.608], [-2.179, 10.896, -4.608], [2.179, 2.179, -4.608], [2.179, 6.537, -4.608], [-4.358, 10.896, -3.064], [-8.716, 10.896, -3.064], [0.0, 6.537, -3.064], [-4.358, 6.537, -3.064], [-8.716, 15.254, -3.064], [0.0, 2.179, -3.064], [-4.358, 13.075, -1.532], [-8.716, 13.075, -1.532], [0.0, 8.716, -1.532], [-4.358, 8.716, -1.532], [0.0, 0.0, -1.532], [0.0, 4.358, -1.532], [-6.537, 13.075, 0.0], [-10.896, 13.075, 0.0], [-2.179, 8.716, 0.0], [-6.537, 8.716, 0.0], [2.179, 4.358, 0.0], [-2.179, 4.358, 0.0], [-6.537, 10.896, 1.544], [-6.537, 15.254, 1.544], [-2.179, 6.537, 1.544], [-2.179, 10.896, 1.544], [2.179, 2.179, 1.544], [2.179, 6.537, 1.544], [-4.358, 10.896, 3.088], [-8.716, 10.896, 3.088], [0.0, 6.537, 3.088], [-4.358, 6.537, 3.088], [-8.716, 15.254, 3.088], [0.0, 2.179, 3.088], [-4.358, 13.075, 4.62], [-8.716, 13.075, 4.62], [0.0, 8.716, 4.62], [-4.358, 8.716, 4.62], [0.0, 0.0, 4.62], [0.0, 4.358, 4.62], [-6.537, 13.075, 6.152], [-10.896, 13.075, 6.152], [-2.179, 8.716, 6.152], [-6.537, 8.716, 6.152], [2.179, 4.358, 6.152], [-2.179, 4.358, 6.152], [-6.528, 10.902, 7.675], [-6.572, 15.257, 7.668], [-2.176, 6.526, 7.717], [-2.177, 10.895, 7.691], [2.181, 2.17, 7.665], [2.189, 6.549, 7.695], [-8.741, 10.964, 9.162], [-4.358, 10.909, 9.232], [-8.744, 15.261, 9.224], [0.033, 2.055, 9.231], [0.02, 6.603, 9.268], [-4.378, 6.469, 9.286], [0.187, 4.298, 10.583], [-8.776, 8.814, 10.668], [-4.412, 8.69, 10.726], [-8.848, 13.102, 10.746], [-8.752, 17.336, 10.883], [-0.118, 8.715, 10.982], [-1.971, 4.502, 12.086], [-6.605, 13.206, 12.168], [-6.618, 8.69, 12.212], [2.115, 4.155, 12.474], [-10.918, 13.046, 12.511], [-2.596, 8.807, 12.75], [-5.836, 11.143, 13.528], [0.058, 8.499, 13.544], [-1.366, 6.559, 13.716], [1.767, 6.55, 13.863], [-6.384, 15.008, 14.139], [-2.839, 11.143, 14.152], [1.58, 2.047, 14.253], [-0.201, 0.389, 14.297], [-9.008, 12.306, 14.505], [-3.952, 6.956, 14.629], [-1.469, 4.28, 14.708], [-6.755, 9.34, 14.798], [-4.791, 11.326, 15.786], [-2.202, 8.784, 15.799], [0.304, 6.16, 15.825], [0.612, 3.701, 15.9], [-9.858, 14.186, 15.943], [-7.283, 11.564, 15.998], [-4.67, 8.878, 16.028], [-7.51, 14.052, 16.062], [3.077, 3.477, 16.065], [-11.573, 12.465, 16.032], [-2.151, 6.245, 16.171], [-1.17, 1.908, 16.099], [-9.115, 9.868, 16.275], [-3.833, 4.527, 16.417], [-6.405, 7.142, 16.474], [1.312, 1.828, 17.43], [-9.166, 12.35, 17.516], [-1.221, 4.376, 17.5], [-6.547, 9.752, 17.515], [-3.896, 7.108, 17.551], [-6.475, 15.088, 17.931], [4.079, 4.521, 17.94], [1.427, 7.1, 17.834], [-1.215, 9.707, 17.864], [-3.882, 12.455, 17.835], [-9.047, 15.032, 18.331], [1.499, 4.614, 18.16], [-1.145, 7.175, 18.226], [-3.786, 9.865, 18.183], [-6.36, 12.475, 18.18], [-11.208, 12.883, 19.439], [-0.693, 2.365, 19.408], [-3.279, 5.044, 19.412], [-5.926, 7.729, 19.441], [-8.567, 10.316, 19.446], [-8.619, 12.868, 19.761], [1.834, 2.387, 19.708], [-0.69, 4.951, 19.726], [-3.361, 7.66, 19.762], [-6.0, 10.286, 19.748], [-6.978, 14.486, 20.192], [3.475, 3.991, 20.209], [0.914, 6.603, 20.135], [-1.725, 9.277, 20.128], [-4.349, 11.9, 20.139], [-7.71, 16.357, 21.688], [2.777, 5.888, 21.64], [0.167, 8.499, 21.573], [-2.481, 11.17, 21.613], [-5.091, 13.752, 21.634], [-9.625, 11.844, 21.647], [0.862, 1.368, 21.633], [-1.743, 3.972, 21.593], [-4.379, 6.601, 21.586], [-7.0, 9.256, 21.632], [-9.422, 14.63, 21.72], [1.044, 4.156, 21.67], [-1.566, 6.779, 21.58], [-4.2, 9.427, 21.592], [-6.82, 12.036, 21.62], [-6.959, 14.469, 23.154], [3.499, 4.045, 23.168], [0.895, 6.624, 23.082], [-1.729, 9.263, 23.026], [-4.346, 11.881, 23.118], [-8.574, 12.813, 23.552], [1.871, 2.388, 23.528], [-0.744, 5.002, 23.488], [-3.352, 7.637, 23.427], [-6.02, 10.285, 23.545], [-11.128, 12.9, 23.86], [-0.695, 2.478, 23.821], [-3.299, 5.049, 23.75], [-5.895, 7.732, 23.769], [-8.555, 10.265, 23.813], [-9.046, 15.05, 25.055], [1.452, 4.613, 25.12], [-1.115, 7.23, 25.003], [-3.8, 9.835, 24.98], [-6.336, 12.428, 25.077], [-6.367, 14.939, 25.421], [3.987, 4.458, 25.488], [1.404, 7.134, 25.362], [-1.193, 9.778, 25.254], [-3.94, 12.477, 25.462]]}, "structure_relaxed_in_r2scan": {"lattice_angstrom": [[4.358, 4.358, 0.0], [-13.075, 13.075, 0.0], [4.542, -0.921, 39.8]], "species": ["Pd", "Pd", "Pd", "Pd", "Pd", "Pd", "Pd", "Pd", "Pd", "Pd", "Si", "Si", "Pd", "Si", "Si", "Pd", "Pd", "Pd", "Pd", "Al", "Pd", "Pd", "Pd", "Pd", "Al", "Al", "Al", "Al", "Al", "Sb", "Sb", "Sb", "Sb", "Sb", "Sb", "Ga", "Ga", "Ga", "Ga", "Ga", "Ga", "Sb", "Sb", "Sb", "Sb", "Sb", "Sb", "Al", "Al", "Al", "Al", "Al", "Al", "Sb", "Sb", "Sb", "Sb", "Sb", "Sb", "Ga", "Ga", "Ga", "Ga", "Ga", "Ga", "Sb", "Sb", "Sb", "Sb", "Sb", "Sb", "Al", "Al", "Al", "Al", "Al", "Al", "Sb", "Sb", "Sb", "Sb", "Sb", "Sb", "Ga", "Ga", "Ga", "Ga", "Ga", "Ga", "Sb", "Sb", "Sb", "Sb", "Sb", "Sb", "Al", "Al", "Al", "Al", "Al", "Al", "Sb", "Sb", "Sb", "Sb", "Sb", "Sb", "Ga", "Ga", "Ga", "Ga", "Ga", "Ga", "Sb", "Sb", "Sb", "Sb", "Sb", "Sb", "Al", "Pd", "Al", "Al", "Al", "Al", "Pd", "Al", "Pd", "Pd", "Pd", "Pd", "Pd", "Pd", "Pd", "Si", "Si", "Si", "Si", "Pd", "Pd", "Pd", "Si", "Pd", "Pd", "Pd", "Pd", "Pd", "Pd", "Pd", "Pd", "Pd", "Si", "Si", "Si", "Si", "Si", "Pd", "Pd", "Pd", "Pd", "Pd", "Pd", "Pd", "Pd", "Pd", "Pd", "Si", "Si", "Si", "Si", "Si", "Pd", "Pd", "Pd", "Pd", "Pd", "Si", "Si", "Si", "Si", "Si", "Pd", "Pd", "Pd", "Pd", "Pd", "Pd", "Pd", "Pd", "Pd", "Pd", "Pd", "Pd", "Pd", "Pd", "Pd", "Si", "Si", "Si", "Si", "Si", "Pd", "Pd", "Pd", "Pd", "Pd", "Pd", "Pd", "Pd", "Pd", "Pd", "Si", "Si", "Si", "Si", "Si"], "cartesian_positions_angstrom": [[-4.037, 12.352, -14.155], [1.059, 7.101, -14.074], [3.831, 4.384, -14.025], [-1.474, 9.784, -14.042], [-6.794, 15.048, -13.996], [-6.602, 12.458, -13.159], [-3.999, 9.836, -13.022], [-1.453, 7.221, -12.942], [1.228, 4.533, -12.866], [-9.253, 15.036, -12.534], [-1.462, 1.892, -12.786], [-9.24, 9.815, -12.695], [1.004, 1.789, -12.582], [-6.661, 7.263, -12.59], [-4.136, 4.573, -12.539], [-6.799, 9.693, -12.535], [-1.74, 4.364, -12.341], [-9.23, 12.193, -12.37], [-4.192, 7.13, -12.297], [-11.717, 12.411, -12.217], [-4.37, 12.239, -11.294], [-1.731, 9.782, -11.097], [3.543, 4.728, -11.021], [-6.529, 14.602, -11.015], [-5.041, 9.198, -10.881], [-6.799, 11.653, -10.844], [-2.031, 6.21, -10.742], [2.083, 2.823, -10.716], [-2.112, 2.739, -10.483], [-4.312, 6.479, -9.356], [-8.637, 15.255, -9.449], [-8.901, 10.968, -9.357], [0.036, 6.588, -9.143], [0.097, 2.162, -9.074], [-3.669, 10.816, -9.145], [-4.338, 13.13, -7.756], [-8.785, 13.083, -7.737], [-0.026, 8.73, -7.648], [-4.384, 8.654, -7.722], [0.034, -0.132, -7.695], [0.012, 4.445, -7.626], [-6.537, 13.075, -6.152], [-10.896, 13.075, -6.152], [-2.179, 8.716, -6.152], [-6.537, 8.716, -6.152], [2.179, 4.358, -6.152], [-2.179, 4.358, -6.152], [-6.537, 10.896, -4.608], [-6.537, 15.254, -4.608], [-2.179, 6.537, -4.608], [-2.179, 10.896, -4.608], [2.179, 2.179, -4.608], [2.179, 6.537, -4.608], [-4.358, 10.896, -3.064], [-8.716, 10.896, -3.064], [0.0, 6.537, -3.064], [-4.358, 6.537, -3.064], [-8.716, 15.254, -3.064], [0.0, 2.179, -3.064], [-4.358, 13.075, -1.532], [-8.716, 13.075, -1.532], [0.0, 8.716, -1.532], [-4.358, 8.716, -1.532], [0.0, 0.0, -1.532], [0.0, 4.358, -1.532], [-6.537, 13.075, 0.0], [-10.896, 13.075, 0.0], [-2.179, 8.716, 0.0], [-6.537, 8.716, 0.0], [2.179, 4.358, 0.0], [-2.179, 4.358, 0.0], [-6.537, 10.896, 1.544], [-6.537, 15.254, 1.544], [-2.179, 6.537, 1.544], [-2.179, 10.896, 1.544], [2.179, 2.179, 1.544], [2.179, 6.537, 1.544], [-4.358, 10.896, 3.088], [-8.716, 10.896, 3.088], [0.0, 6.537, 3.088], [-4.358, 6.537, 3.088], [-8.716, 15.254, 3.088], [0.0, 2.179, 3.088], [-4.358, 13.075, 4.62], [-8.716, 13.075, 4.62], [0.0, 8.716, 4.62], [-4.358, 8.716, 4.62], [0.0, 0.0, 4.62], [0.0, 4.358, 4.62], [-6.537, 13.075, 6.152], [-10.896, 13.075, 6.152], [-2.179, 8.716, 6.152], [-6.537, 8.716, 6.152], [2.179, 4.358, 6.152], [-2.179, 4.358, 6.152], [-6.521, 10.903, 7.687], [-6.556, 15.26, 7.672], [-2.174, 6.521, 7.729], [-2.177, 10.896, 7.7], [2.159, 2.167, 7.678], [2.185, 6.547, 7.714], [-8.734, 10.982, 9.169], [-4.347, 10.882, 9.244], [-8.742, 15.263, 9.201], [0.019, 2.024, 9.257], [0.014, 6.594, 9.295], [-4.375, 6.473, 9.286], [0.191, 4.275, 10.593], [-8.768, 8.804, 10.632], [-4.405, 8.67, 10.766], [-8.838, 13.133, 10.748], [-8.75, 17.286, 10.917], [-0.103, 8.73, 10.981], [-1.989, 4.475, 12.068], [-6.579, 13.25, 12.124], [-6.636, 8.733, 12.189], [2.106, 4.136, 12.5], [-10.891, 13.031, 12.515], [-2.591, 8.843, 12.801], [-5.989, 11.179, 13.543], [0.007, 8.527, 13.532], [-1.347, 6.534, 13.731], [1.793, 6.55, 13.881], [-6.366, 14.973, 14.141], [-2.91, 11.187, 14.141], [1.625, 2.014, 14.232], [-0.217, 0.461, 14.341], [-9.035, 12.293, 14.527], [-3.904, 6.976, 14.581], [-1.464, 4.273, 14.698], [-6.75, 9.305, 14.793], [-4.825, 11.33, 15.778], [-2.228, 8.745, 15.858], [0.313, 6.134, 15.817], [0.589, 3.686, 15.927], [-9.85, 14.172, 15.955], [-7.303, 11.542, 16.009], [-4.686, 8.864, 16.038], [-7.502, 14.041, 16.054], [3.043, 3.495, 16.038], [-11.592, 12.463, 16.026], [-2.155, 6.217, 16.165], [-1.175, 1.928, 16.152], [-9.111, 9.854, 16.308], [-3.849, 4.517, 16.412], [-6.418, 7.12, 16.476], [1.334, 1.817, 17.433], [-9.182, 12.355, 17.518], [-1.247, 4.379, 17.517], [-6.554, 9.735, 17.519], [-3.905, 7.081, 17.532], [-6.474, 15.078, 17.936], [4.086, 4.511, 17.93], [1.398, 7.095, 17.838], [-1.209, 9.698, 17.878], [-3.895, 12.425, 17.832], [-9.028, 15.063, 18.272], [1.504, 4.622, 18.141], [-1.145, 7.17, 18.192], [-3.791, 9.844, 18.168], [-6.365, 12.477, 18.164], [-11.19, 12.898, 19.457], [-0.653, 2.39, 19.416], [-3.262, 5.069, 19.451], [-5.898, 7.735, 19.451], [-8.547, 10.34, 19.453], [-8.615, 12.89, 19.752], [1.877, 2.384, 19.707], [-0.699, 4.977, 19.732], [-3.353, 7.654, 19.749], [-5.975, 10.273, 19.739], [-6.982, 14.501, 20.192], [3.493, 4.004, 20.197], [0.918, 6.616, 20.129], [-1.722, 9.27, 20.125], [-4.335, 11.896, 20.126], [-7.702, 16.371, 21.69], [2.78, 5.897, 21.637], [0.174, 8.506, 21.582], [-2.469, 11.166, 21.612], [-5.081, 13.752, 21.619], [-9.615, 11.845, 21.634], [0.862, 1.383, 21.629], [-1.735, 3.967, 21.595], [-4.382, 6.606, 21.592], [-6.995, 9.247, 21.62], [-9.416, 14.651, 21.747], [1.057, 4.171, 21.658], [-1.557, 6.787, 21.569], [-4.187, 9.43, 21.593], [-6.805, 12.04, 21.568], [-6.945, 14.464, 23.15], [3.506, 4.071, 23.171], [0.894, 6.626, 23.082], [-1.723, 9.259, 23.034], [-4.344, 11.886, 23.111], [-8.551, 12.811, 23.54], [1.864, 2.427, 23.516], [-0.752, 5.022, 23.492], [-3.338, 7.633, 23.438], [-6.015, 10.292, 23.539], [-11.083, 12.932, 23.814], [-0.691, 2.518, 23.801], [-3.279, 5.054, 23.734], [-5.878, 7.762, 23.762], [-8.524, 10.291, 23.781], [-9.034, 15.069, 25.06], [1.434, 4.615, 25.117], [-1.122, 7.208, 25.019], [-3.82, 9.809, 24.973], [-6.325, 12.424, 25.098], [-6.355, 14.922, 25.402], [3.977, 4.461, 25.484], [1.372, 7.144, 25.35], [-1.208, 9.753, 25.266], [-3.933, 12.478, 25.428]]}}], "notes_on_the_results": {"notes": ["the search could add or remove atoms at the chemical potentials given, as if from a reservoir, and the interface energy includes what that gained; had the two crystals been their only source, with pure elements left over or the alloy's proportions shifted, the same cells would give 1.06 J/m², or less if those elements reacted in turn", "along (001) this ordered alloy is a stack of pure planes, and the search tried only three of each face's four endings, so which parent compound's layer meets the contact, and a surplus of up to a plane, may come from that limit or from only a slight preference"]}, "run_times": ["structure search with the learned potential PET-MAD, 5 runs (149 to 219 atoms): 741 to 1,526 s each on 16 vCPUs (AMD EPYC).", "r²SCAN relaxation in our DFT code, 2 runs (216 to 219 atoms): 181 to 620 s each on 60 vCPUs (AMD EPYC, Intel Xeon).", "r²SCAN single point in our DFT code (219 atoms): 966 s on 60 vCPUs (Intel Xeon).", "r²SCAN relaxation in our DFT code (188 atoms): 266 s on 16 vCPUs (AMD EPYC).", "r²SCAN single point in our DFT code, 2 runs (188 to 216 atoms): 220 to 727 s each on 60 vCPUs (AMD EPYC)."]}